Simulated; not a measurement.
{"formula": "LuPt3", "space_group": "Pm-3m", "property": "relaxed structure and ground state", "method": {"name": "AM05", "program": "VASP 6.6.1", "in_general": "The crystal is relaxed with density functional theory in VASP, a plane-wave PAW code, using AM05, a GGA functional, with spin. DFT starts from a learned potential's guess (PET-MAD or PET-OMat) where that lies near the starting structure, and from the starting structure too where the guess goes far. A few collinear magnetic orders are tried wherever a moment survives, and the relaxation keeps the starting symmetry unless such an order lowers it. All this is at 0 K, for perfectly ordered crystals, without zero-point energy, spin–orbit coupling, a Hubbard U or long-range dispersion forces. VASP gives the energies, forces and stresses, and our own optimiser moves the atoms and the cell, with the stress corrected for the finite cutoff."}, "values": {"volume_Å3_per_atom": 16.24, "density_g_per_cm3": 19.43, "formation_energy_eV_per_atom": -1.015, "band_gap_eV": 0.0, "magnetic_order": "none"}, "structure": {"cell": {"a": 4.02}, "sites": [["Lu", "1a", 0, 0, 0], ["Pt", "3c", 0, 0.5, 0.5]], "relaxed_in": "AM05", "starting_structure": "a measured one from the Crystallography Open Database", "before_relaxation": {"space_group": "Pm-3m", "cell": {"a": 4.027}, "sites": [["Lu", "1a", 0, 0, 0], ["Pt", "3c", 0, 0.5, 0.5]]}}, "measured": ["Measured at an unlisted temperature: a = 4.027 Å (Erdmann and Keller, Journal of Solid State Chemistry 7, 40, 1973; COD 1523563). The relaxed volume is 0.5% smaller."], "notes_on_the_results": {"notes": ["Relaxed LuPt₃: space group Pm-3m, 4 atoms in the primitive cell, 16.24 Å³ per atom, 19.43 g/cm³", "Neighbours: Lu has 12 Pt at 2.84 Å [cuboctahedron]. Pt has 4 Lu at 2.84 Å and 8 Pt at 2.84 Å [cuboctahedron].", "Formation energy: −1.015 eV per atom, from hcp Lu (space group P6_3/mmc) and fcc Pt (space group Fm-3m).", "Magnetism: no moments. No lower state came from starting with parallel spins.", "Band gap (AM05): none, so it is a metal. The density of states at the Fermi level, averaged over about 0.1 eV, is 0.72 per eV per atom."]}, "run_times": {"this_calculation": ["VASP, AM05 single point, 3 runs (4 atoms, light settings): from 12 s (500 k-points) to 21 s (500 k-points, spin-polarised) on 16 vCPUs, summing to 47 s.", "The learned potential PET-OMat, finite-difference Hessian to precondition DFT's relaxation, 2 runs (4 atoms): 10 s each on 4 vCPUs (AMD EPYC).", "VASP, AM05 relaxation, 2 runs (4 atoms): 56 s (500 k-points, 6 steps) and 58 s (13×13×13 k-mesh, 3 steps) on 16 vCPUs.", "VASP, AM05 single point with band energies (4 atoms, 686 k-points, bands at 100 k-points): 27 s on 16 vCPUs (AMD EPYC).", "Together these used 51 vCPU-minutes."]}}